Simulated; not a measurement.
{"formula": "YbGa6", "space_group": "P4/nbm", "property": "Raman spectrum", "method": {"name": "harmonic modes at Γ, from force constants by perturbation theory in r²SCAN", "program": "The DFT code, with our own scripts for the modes and their symmetries", "known_error": "In our tests on 8 metals, half of 23 measured Raman lines were met within 2.1%, but three were 13 to 15% off; none of those crystals had an imaginary mode at Γ."}, "notes": ["The lines' areas aren't calculated.", "A negative frequency is an imaginary one.", "The k-points can move a metal's low modes far: in our tests a denser mesh raised one by half in one metal, and made a large imaginary one real in another.", "The values leave out spin–orbit coupling.", "The remaining notes are on the crystal's structure and ground state.", "r²SCAN binds trivalent Yb too weakly, by about 0.6 eV for each Yb atom beyond its usual error, and divalent YbCl₂ by 0.4, in our tests against measurement. It also puts Yb's filled 4f levels too high, which narrows the gap of a compound of divalent Yb or closes it."], "caution": "Some of these results are doubtful; see the notes after them.", "structure": {"origin_choice": 2, "cell": {"a": 5.947, "c": 7.63}, "sites": [["Yb", "2c", 0.75, 0.25, 0], ["Ga", "4g", 0.25, 0.25, 0.1579], ["Ga", "8m", 0.0271, 0.9729, 0.342]], "relaxed_in": "r²SCAN", "starting_structure": "a calculated one from the Materials Project"}, "values": {"lines_allowed_by_symmetry": 13, "strongest_line_cm-1": null, "strongest_line_percent_of_area": null, "strongest_line_efficiency_1e-9_per_cm_per_sr": null, "total_efficiency_1e-9_per_cm_per_sr": null, "lines": [{"frequency_cm-1": -57, "symmetry": "B2g", "kinetic_energy_and_motion": "Ga 100%"}, {"frequency_cm-1": -45, "symmetry": "Eg", "kinetic_energy_and_motion": "Ga 98%"}, {"frequency_cm-1": 9, "symmetry": "A1g", "kinetic_energy_and_motion": "Ga 100%"}, {"frequency_cm-1": 60, "symmetry": "Eg", "kinetic_energy_and_motion": "Ga 100%"}, {"frequency_cm-1": 74, "symmetry": "Eg", "kinetic_energy_and_motion": "Yb 93%"}, {"frequency_cm-1": 75, "symmetry": "B2g", "kinetic_energy_and_motion": "Yb 100%"}, {"frequency_cm-1": 138, "symmetry": "B1g", "kinetic_energy_and_motion": "Ga 100%"}, {"frequency_cm-1": 149, "symmetry": "Eg", "kinetic_energy_and_motion": "Ga 95%"}, {"frequency_cm-1": 209, "symmetry": "Eg", "kinetic_energy_and_motion": "Ga 100%"}, {"frequency_cm-1": 226, "symmetry": "A1g", "kinetic_energy_and_motion": "Ga 100%"}, {"frequency_cm-1": 237, "symmetry": "B2g", "kinetic_energy_and_motion": "Ga 100%"}, {"frequency_cm-1": 250, "symmetry": "Eg", "kinetic_energy_and_motion": "Ga 100%"}, {"frequency_cm-1": 278, "symmetry": "A1g", "kinetic_energy_and_motion": "Ga 100%"}], "optical_modes_by_where_symmetry_allows_them": {"Raman": "3A1g + B1g + 3B2g + 6Eg", "infrared": "3A2u + 5Eu", "neither Raman nor infrared": "2A1u + 2A2g + 2B1u + B2u"}}, "ground_state": {"method": "r²SCAN", "program": "dft", "energy_above_hull_meV_per_atom": 6, "magnetic_order": "none"}, "notes_on_the_results": {"notes": ["In r²SCAN the crystal has no gap, so any laser would be in resonance.", "An imaginary frequency means that in r²SCAN the crystal would distort along that vibration. Moving the atoms along the vibration at 57i cm⁻¹ would lower the space group to Cmme.", "An imaginary mode, A2u at 19i cm⁻¹, isn't Raman-active, and so isn't among the lines.", "Its harmonic spectrum, by frozen waves, has a mode of 55i cm⁻¹ at Γ, so the crystal may distort at 0 K, and all of this is for the undistorted structure.", "The remaining notes are on the crystal's structure and ground state.", "The crystal lies 6 meV per atom above another structure of this formula, one built by analogy in space group P2/c.", "Spin–orbit coupling takes the ground state's density of states at the Fermi level from 0.32 to 0.55 per eV per atom. So large a change may come from a sharp peak, and is then unreliable."]}, "run_times": {"this_property": ["r²SCAN DFPT Γ-point phonons with their ground state (14 atoms, 360 k-points): 52 min on 16 vCPUs (Intel Xeon)."]}}